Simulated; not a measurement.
{"property": "how strain changes a hop's barrier", "host": "wurtzite GaN", "formula": "GaN", "defect": "an interstitial W", "symbol": "W_i", "method": "Plane-wave PAW DFT, in a supercell of 156 sites with one k-point away from Γ, Gaussian smearing of 0.01 eV and no symmetry, at 0 K and without vibrations, dispersion or spin–orbit coupling. The starts are the lowest form and the highest saddle of the lowest path for long-range travel that a search with elastic bands had found in r²SCAN, without strain and with an older build. r²SCAN relaxed the atoms to 0.005 eV/Å without strain, and to 0.01 at each strain of the series. The saddle, to twice those forces, came from a minimum-mode search that tested its curvature and order once but not its ends, and was mostly followed by relaxations across that mode and our own Newton steps along it. HSE06 and PBEsol each moved the atoms again, without strain. Each method has its own lattice and elastic constants, and its cutoff's middle is 570 eV in r²SCAN, 510 eV in HSE06 and 510 eV in PBEsol. Each relaxed cell was searched for lower electronic states, with an open shell's net spin held. A strained one starts from the unstrained structure and magnetic order, so another form may come lower under strain. Dipoles come from the stress less the perfect supercell's, averaged over the defect's own symmetry. Charged formation energies have Kumagai and Oba's correction, with r²SCAN's static permittivity and its slope in the strain. Their dipoles take the band edge's own slope, in place of the program's estimated offset. A barrier is a plain difference of energies.", "known_error": "This kind missed its check against measurements. The main methods missed five measured migration volumes, all small, by 93% of their mean size on average. Only one was in a host with a gap, germanium, where r²SCAN has the right sign but over twice the size. No saddle's anisotropy was checked. A migration volume can depend on the supercell's size, mostly in oxides and Ge. In r²SCAN a larger supercell changed 13 of 77 migration volumes by over 10% and 0.5 Å³, with a median of 19% among those. Ten of them were among the 32 in oxides, and two among the five in Ge.", "definitions": "Strain and stress are positive in tension. The conventional cell's a lies along x and its b in the plane of x and y, and tensors are listed as xx, yy, zz, yz, xz and xy. The elastic dipole is minus the formation energy's slope in the strain, with the atoms' chemical potentials fixed. The relaxation volume is that energy's slope in the pressure, where 1 Å³ is 6.24 meV/GPa. It's the crystal's change of volume at a fixed number of sites. An atom's listed neighbours are only its nearest, and may leave out bonds that are over about a tenth longer. A charged defect's values depend on where its electrons go, and have the Fermi level tied to the valence band's top unless they name the conduction band. Where a strain splits either edge, dipoles and slopes take its mean. The barrier is the saddle's energy over the lowest form's, which needn't lie beside it, and leaves out the defect's formation. The migration dipole is the saddle's less the mean over the lowest form's orientations, and a positive migration volume means that pressure raises the barrier. Under biaxial strain the crystal is a film on the named plane with a free face, and under uniaxial stress a bar along the named direction with free sides, both by linear elasticity. Slopes are for the printed orientation under each equivalent plane or direction. The series takes at each sign the one that lowers the energy most, as if the defect could turn, and does so for the form and the saddle separately, so it gives the easiest copy of this hop, which needn't be enough for long-range travel. The barrier's slopes hold only while a strain splits the lowest form's orientations by less than kT.", "notes": ["Another saddle on the path lay within 0.15 eV of this one, and could become the highest under strain.", "This charge needn't be the stable one at a given Fermi level.", "Without strain, one such path runs only within one plane, or any equivalent one, and the search found none as low that spreads further.", "All the methods share a supercell and k-point that needn't have the host's symmetry. Where an unpaired electron has nearly equal orbitals to choose from, that can pick one or turn the dipole.", "The series has no value for the saddle at any strain, since its run didn't finish."], "host_crystal": {"space_group": "P6_3mc", "a_b_c_Å": {"r²SCAN": [3.184, 3.184, 5.184], "HSE06": [3.185, 3.185, 5.178], "PBEsol": [3.183, 3.183, 5.185]}, "volume_per_atom_Å3": {"r²SCAN": 11.38, "HSE06": 11.37, "PBEsol": 11.37}, "bulk_modulus_GPa": {"r²SCAN": 196, "HSE06": 199, "PBEsol": 189}, "elastic_constants_in_r²SCAN_GPa": {"C11": 362, "C12": 133, "C13": 94, "C33": 400, "C44": 98, "C66": 115}, "band_gap_eV": {"r²SCAN": 2.37, "HSE06": 3.22, "PBEsol": 1.89}, "gap_under_pressure_meV_per_GPa": {"r²SCAN": 35.7, "HSE06": 38.6, "PBEsol": 34.9}}, "lowest_form": {"charge": 2, "net_spin_μB": 2, "structure_in_r²SCAN": {"point_group_within_0.04_Å": "m", "in_words": "One W has 3 N at 1.97 to 1.99 Å, 1 Ga at 2.38 Å, 1 N at 2.55 Å and 2 Ga at 2.84 to 2.85 Å, and lies 0.68 Å from a site of Ga, which in the perfect crystal has 4 neighbours at a mean 1.95 Å. One N has 4 Ga at 1.87 to 1.98 Å, and lies 0.70 Å from a site of N, which in the perfect crystal has 4 neighbours at a mean 1.95 Å. One Ga lies between the sites, with 1 N at 1.87 Å, 2 N at 2.09 Å, 1 W at 2.38 Å, 2 Ga at 2.45 Å and 2 Ga at 2.61 Å. The host's other largest moves are Ga by 0.37 Å and Ga by 0.37 Å. The largest moments, in μB, are 1.38 on W.", "nearest_atoms_Å": ["W -0.37 -0.21 -1.77", "N -0.39 -0.23 1.55", "Ga 0.76 0.43 0.22", "Ga -2.04 -1.18 1.56", "N -2.07 -1.19 -1.82", "Ga 1.20 -1.39 1.80", "Ga -0.61 1.73 1.79", "N 1.31 -1.27 -1.93", "N -0.45 1.77 -1.94", "N 2.63 -0.24 0.85", "N 1.10 2.40 0.85", "N -0.45 -0.25 -4.32", "Ga 2.83 -0.27 -1.19", "Ga 1.18 2.59 -1.19", "Ga 1.24 -1.23 -3.88", "Ga -0.46 1.69 -3.88"]}, "Bader_charges_and_volumes_in_r²SCAN": "W +1.57 e and 15.1 Å³; N -1.68 e and 12.8 Å³; Ga +0.95 e and 10.3 Å³; the perfect host's Ga +1.67 e and 9.2 Å³; the perfect host's N -1.67 e and 13.6 Å³", "elastic_dipole_eV": {"r²SCAN": [23.3, 25.5, 37.8, -1.2, -2.0, -1.9], "HSE06": [22.6, 24.9, 37.5, -1.2, -2.1, -2.0], "PBEsol": [22.5, 24.4, 35.5, -1.0, -1.8, -1.7]}, "relaxation_volume_Å3": {"r²SCAN": 23.5, "HSE06": 22.8, "PBEsol": 23.3}, "relaxation_volume_with_the_Fermi_level_at_the_conduction_band_Å3": {"r²SCAN": 35.0, "HSE06": 35.2, "PBEsol": 34.5}}, "saddle": {"charge": 2, "net_spin_μB": 2, "structure_in_r²SCAN": {"point_group_within_0.04_Å": "1", "in_words": "One W has 3 N at 1.98 to 2.05 Å, 1 N at 2.35 Å and 1 Ga at 2.41 Å, and lies 0.31 Å from a site of Ga, which in the perfect crystal has 4 neighbours at a mean 1.95 Å. One Ga lies between the sites, with 4 N at 1.84 to 2.06 Å, 1 Ga at 2.35 Å and 2 Ga at 2.52 to 2.64 Å. One Ga lies between the sites, with 1 N at 1.84 Å, 1 N at 2.14 Å, 4 Ga at 2.35 to 2.63 Å and 1 W at 2.41 Å. A site of Ga, which in the perfect crystal has 4 neighbours at a mean 1.95 Å, is empty, with 2 N at 1.92 to 2.03 Å and 2 N at 2.19 to 2.20 Å from its middle. The host's other largest moves are Ga by 0.32 Å. The largest moments, in μB, are 1.31 on W.", "nearest_atoms_Å": ["Ga -1.22 -0.34 -1.04", "Ga -0.01 0.45 0.81", "W 2.29 0.06 0.19", "N -1.02 -0.13 2.24", "N -2.83 -1.19 -0.75", "N -1.05 1.63 -0.64", "N 0.52 -1.17 -0.76", "N 2.19 1.85 -0.65", "N 2.19 -0.17 2.17", "N 3.71 -1.16 -0.65", "N -1.09 -0.19 -3.09", "Ga 0.58 2.72 0.02", "Ga -2.87 -1.21 -2.75", "Ga 0.57 -1.15 2.82", "Ga -1.11 1.77 2.80", "Ga 0.66 -1.17 -2.71"]}, "Bader_charges_and_volumes_in_r²SCAN": "W +1.66 e and 14.3 Å³; Ga +1.55 e and 9.0 Å³; Ga +0.90 e and 10.4 Å³", "elastic_dipole_eV": {"r²SCAN": [28.8, 30.7, 29.0, 3.1, 3.6, 1.9], "HSE06": [28.4, 29.9, 28.3, 3.1, 3.8, 2.2], "PBEsol": [26.9, 29.7, 27.8, 2.8, 3.0, 1.5]}, "relaxation_volume_Å3": {"r²SCAN": 24.1, "HSE06": 23.3, "PBEsol": 23.9}, "relaxation_volume_with_the_Fermi_level_at_the_conduction_band_Å3": {"r²SCAN": 35.5, "HSE06": 35.6, "PBEsol": 35.1}}, "hop": {"largest_moves_between_its_ends": "Ga by (-0.2, 0.6, 0.5) Å", "barrier_eV": {"r²SCAN": 1.07, "HSE06": 1.08, "PBEsol": 0.94}, "migration_dipole_eV": {"r²SCAN": [4.4, 6.3, -8.8, 3.1, 3.6, 1.9], "HSE06": [4.7, 6.2, -9.2, 3.1, 3.8, 2.2], "PBEsol": [3.5, 6.2, -7.7, 2.8, 3.0, 1.5]}, "migration_volume_Å3": {"r²SCAN": 0.5, "HSE06": 0.4, "PBEsol": 0.6}, "slopes_of_the_barrier": {"meV_per_%_of_biaxial_strain": {"(0 0 1)": {"r²SCAN": -148, "HSE06": -153, "PBEsol": -134}}, "meV_per_%_of_strain_under_uniaxial_stress": {"[1 0 0]": {"r²SCAN": -37, "HSE06": -42, "PBEsol": -27}, "[1 1 0]": {"r²SCAN": -78, "HSE06": -82, "PBEsol": -72}, "[0 1 0]": {"r²SCAN": -34, "HSE06": -32, "PBEsol": -37}}}, "classical_rates_with_an_assumed_prefactor_of_1e13_per_s": {"at_400_°C": {"log10_of_hops_per_s": {"r²SCAN": 5.0, "HSE06": 4.9, "PBEsol": 6.0}, "factor_at_1_GPa_of_pressure": {"r²SCAN": 0.95, "HSE06": 0.96, "PBEsol": 0.94}, "range_of_the_methods_in_decades": 1.1}, "at_1000_°C": {"log10_of_hops_per_s": {"r²SCAN": 8.8, "HSE06": 8.7, "PBEsol": 9.3}, "factor_at_1_GPa_of_pressure": {"r²SCAN": 0.97, "HSE06": 0.98, "PBEsol": 0.97}, "range_of_the_methods_in_decades": 0.6}}}, "agreement_of_the_methods": "Each of the defect's volumes and slopes has 3 methods. Of the 9 that aren't close to zero, they agree on every sign, and their range is a median 12% of the largest size.", "series_in_r²SCAN": {"hydrostatic_pressure": {"volume_change_%": [-1.5, 0.0, 1.5], "pressure_GPa": [3.05, 0.0, -2.84], "lowest_form": {"mean_distance_from_W_to_its_3_nearest_N_Å": [1.975, 1.98, 1.985]}, "saddle": {"mean_distance_from_W_to_its_3_nearest_N_Å": [null, 2.011, null]}, "barrier_eV": [null, 1.067, null]}, "biaxial_strain_on_(0 0 1)": {"strain_%": [-2.0, -1.0, 0.0, 1.0, 2.0], "stress_GPa": [-9.67, -4.67, 0.0, 4.32, 8.31], "volume_change_per_unit_strain": 1.53, "lowest_form": {"mean_distance_from_W_to_its_3_nearest_N_Å": [1.959, 1.97, 1.98, 1.99, 2.001]}, "saddle": {"mean_distance_from_W_to_its_3_nearest_N_Å": [null, null, 2.011, null, null]}, "barrier_eV": [null, null, 1.067, null, null]}, "uniaxial_stress_along_[1 0 0]_unless_another_is_named": {"strain_%": [-1.0, 0.0, 1.0], "stress_GPa": [-3.1, 0.0, 2.98], "volume_change_per_unit_strain": 0.52, "lowest_form": {"direction": ["[1 0 0]", null, "[0 1 0]"], "mean_distance_from_W_to_its_3_nearest_N_Å": [1.976, 1.98, 1.984]}, "saddle": {"mean_distance_from_W_to_its_3_nearest_N_Å": [null, 2.011, null]}, "barrier_eV": [null, 1.067, null]}}, "run_times": ["r²SCAN relaxation and search for lower states of the perfect supercell, in the DFT code (156 atoms): 181 s on 8 vCPUs (AMD EPYC).", "r²SCAN relaxation and search for lower states, in the DFT code (157 atoms): 254 s on 8 vCPUs (AMD EPYC).", "r²SCAN relaxations and searches for lower states under strain of the perfect supercell, in the DFT code, 5 runs (156 atoms): 207 to 513 s each on 8 vCPUs (AMD EPYC).", "r²SCAN relaxations and searches for lower states under strain, in the DFT code (157 atoms): 2,115 s on 8 vCPUs (AMD EPYC).", "r²SCAN saddle search and search for lower states, in the DFT code (157 atoms): 5,722 s on 8 vCPUs (AMD EPYC).", "HSE06 relaxation and search for lower states of the perfect supercell, in the DFT code (156 atoms): 30 s on one H200.", "HSE06 relaxation and search for lower states, in the DFT code (157 atoms): 1,617 s on 16 vCPUs (Intel Xeon).", "HSE06 saddle search and search for lower states, in the DFT code (157 atoms): 22,696 s on 16 vCPUs (AMD EPYC).", "PBEsol relaxation and search for lower states of the perfect supercell, in the DFT code (156 atoms): 77 s on 8 vCPUs (AMD EPYC).", "PBEsol relaxation and search for lower states, in the DFT code (157 atoms): 190 s on 8 vCPUs (Intel Xeon).", "PBEsol saddle search and search for lower states, in the DFT code (157 atoms): 8,900 s on 8 vCPUs (Intel Xeon)."]}